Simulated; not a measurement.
{"film": "amorphous Ga–Zn oxide (Ga:Zn = 1:5)", "defect": "one added H", "method": "Plane-wave PAW DFT in VASP 6.6.1, with the potentials In_d, Ga_d_GW, Zn, O and H, at 450 eV, in a periodic amorphous cell of about 72 metal atoms, made self-consistent at the one k-point (¼, ¼, ¼). Each run begins with a rough one in PBEsol, which in a charged cell gives a BRMIX warning, as it starts from neutral atoms. Every run is a single point at a structure that r²SCAN relaxed in our DFT code, in a cell that a learned potential had quenched. A defect's structure is a minimum from a search about one site. It needn't be the lowest there, nor its charge the stable one. The cell has one defect for about 100 O, and a uniform background cancels any charge. Its O are matched to the perfect film's by the least movement, which also names any vacant site, and a distance from the defect is from the nearest of that site and its H. r²SCAN and LAK are meta-GGAs, and HSE06 is a screened hybrid. A quadrupole coupling, as NMR sees it, is C_Q = eQV_zz/h, where V_zz is the largest principal value in size of the electric field gradient at the nucleus, with the atoms at rest and no spin. η is that tensor's asymmetry, from 0 to 1, and near 1 the sign of C_Q means little. Q is 2.85783 for ²H, −25.58 for ¹⁷O, 772 for ¹¹⁵In, 107 for ⁷¹Ga and 122 for ⁶⁷Zn, in mb (Pyykkö, Mol. Phys. 116, 1328, 2018), the last good to 8%. The cores are frozen, so their polarisation is left out. The atoms described are any H, any hydroxyl's O, the nearest metal to any H on metal and, where electrons are trapped, the nearby metal or pair of metals whose spheres gain most s electrons in r²SCAN. Beside an H, those must also match the metals that hold the electrons in our DFT code. If that leaves no O or no metal, the most changed one is added, which is that within 4 Å whose 1s level the defect moves most, up or down. In, Ga and Zn count as bonded to O within 2.65, 2.35 and 2.5 Å, and to H within 2.45, 2.2 and 2.25, and H to O within 1.3.", "film's_making": "The film is modelled by 7 cubic, periodic and stoichiometric cells of 150 atoms, with no surface and no hydrogen of their own. A learned potential cooled each from a melt, at 30 K/ps from 1,900 to 700 K, at no pressure. Most compositions were cooled more slowly, but those like this one then tend to crystallise. 1 more of this film's cells was dropped for beginning to crystallise. r²SCAN relaxed the cells to zero pressure, though a cube keeps a shear stress of about 1 GPa, and aged them: it put a vacancy (neutral, and +2) or a proton at each O, or a hydride beside each metal atom, relaxed, undid that and relaxed again, and kept any form that was over 0.04 eV lower with no O–O or metal–metal bond. A wider search can still find lower ones. A sputtered or ALD film isn't made so, and its structure may differ.", "known_errors": "Against PySCF's r²SCAN with all electrons in 11 small molecules, the gradients at In, Ga and Zn were on average 10 to 12% too small with the usual potentials, and 2 to 4% with semicore ones, which free the next s and p shells. With either they were about 4% too small at O, and 3% too large at H. In four cells of amorphous InGaZnO₄, semicore potentials raised In's by 10%, Ga's by 9% and Zn's by 4%. No value here is corrected for that. In five defects' cells with the usual potentials, a cutoff of 600 eV or four k-points moved an element's in r²SCAN by under 1% on average. No larger cell was tried, and no second code has repeated a film.", "lab_check": "Against seven measured couplings of Zn, Ga and O in crystalline oxides and hydroxides, r²SCAN's median miss was 20%, which misses our bar of 15%, LAK's 20% and HSE06's 18%. r²SCAN's were 20 to 26% too small at three Ga, 43% at the one Zn, and up to 17% too large at three O. With semicore potentials, which we tried afterwards, its median miss was 18%. We found none at In or H, or in a film.", "series": "Quadrupole couplings: added H atoms in amorphous Ga–Zn oxide (Ga:Zn = 1:5)", "cell": {"name": "cell 7, site 131", "atoms_with_no_defect": "Ga12 Zn60 O78", "side_Å": 12.29, "film's_density_g/cm³": 5.27}, "charge": "−1", "hydrogen_is": "H on metal", "atoms_within_4_Å_of_the_defect_or_described_below,_by_their_numbers_in_this_cell,_xyz_in_Å": "H 150: 0.00 0.00 0.00; Zn 51: -1.60 0.05 -0.13; Ga 2: 0.94 -0.93 1.09; O 125: 0.50 -2.40 -0.10; O 84: 2.47 0.07 0.77; O 97: 0.26 -0.11 2.65; O 111: 0.99 2.48 0.00; O 131: -1.98 1.95 0.18; O 143: -2.50 -0.97 1.35; O 139: -2.31 0.03 -1.94; Ga 6: -0.64 2.90 0.86; Zn 63: -1.64 -0.20 2.79; Zn 16: 0.33 -2.67 -2.00; Ga 8: 2.68 1.95 0.61; Zn 60: 3.48 -0.19 -0.88; O 129: -0.47 2.49 -2.56; O 75: 2.62 0.82 -2.33; O 90: 2.01 -2.28 2.02; Ga 10: -1.87 1.46 -3.03; Zn 56: 1.24 1.97 -3.08; O 77: -0.76 2.85 2.69", "about_this_form": ["This form came from a search for H on metal, which usually isn't the lowest at this charge: in r²SCAN a hydroxyl beside a metal–metal bond is often lower."], "nuclei": [{"nucleus": "²H of atom 150", "is": "an H on metal", "neighbours_(and_how_many_O_each_metal_has)": "Zn at 1.61 Å (3 O), Ga at 1.72 Å (4 O); nearest O at 2.46 and 2.59 Å", "C_Q_MHz": {"r²SCAN": 0.079, "LAK": 0.082, "HSE06": 0.082}, "η": {"r²SCAN": 0.26, "LAK": 0.26, "HSE06": 0.27}}, {"nucleus": "¹⁷O of atom 90", "is": "the most changed O within 4 Å", "neighbours_(and_how_many_O_each_metal_has)": "Zn at 1.92 Å (5 O), Zn at 1.94 Å (4 O), Ga at 1.95 Å (4 O), Zn at 2.02 Å (4 O)", "from_the_defect_Å": 3.64, "in_the_perfect_film": "Ga at 1.87 Å (4 O), Zn at 1.97 Å (4 O), Zn at 1.99 Å (5 O), Zn at 2.04 Å (3 O)", "moved_from_there_Å": 0.22, "in_the_perfect_film_in_r²SCAN": {"C_Q_MHz": -1.68, "η": 0.94}, "C_Q_MHz": {"r²SCAN": 1.68, "LAK": 1.58, "HSE06": 1.76}, "η": {"r²SCAN": 0.6, "LAK": 0.52, "HSE06": 0.65}}, {"nucleus": "⁶⁷Zn of atom 51", "is": "the nearest metal to an H on metal", "neighbours": "O at 1.94, 1.95 and 2.01 Å; H at 1.61 Å; nearest metal Zn at 2.93 Å", "from_the_defect_Å": 1.61, "in_the_perfect_film": "O at 1.92, 2.00, 2.02 and 2.02 Å; nearest metal Zn at 2.78 Å", "moved_from_there_Å": 0.39, "in_the_perfect_film_in_r²SCAN": {"C_Q_MHz": 25.5, "η": 0.48}, "C_Q_MHz": {"r²SCAN": -9.9, "LAK": -10.1, "HSE06": -10.4}, "η": {"r²SCAN": 0.23, "LAK": 0.27, "HSE06": 0.25}}], "other_atoms_within_4_Å": {"columns": "the atom (and its neighbours), its distance from the defect in Å, C_Q in MHz in the perfect film in r²SCAN, the same here in r²SCAN, LAK and HSE06, and η here in r²SCAN", "rows": ["Ga 2 (4 O and 1 H, was 4 O) 1.72 7.8 8.5 8.6 8.7 0.15", "O 125 (GaZn3) 2.46 -2.97 -2.28 -2.12 -2.35 0.64", "O 84 (Ga2Zn2) 2.59 -3.40 2.90 2.80 2.99 0.89", "O 97 (Ga2Zn) 2.66 4.86 4.76 4.43 4.96 0.92", "O 111 (Ga3) 2.67 4.67 5.00 4.77 5.12 0.47", "O 131 (GaZn2, was GaZn3) 2.78 3.81 4.28 3.99 4.44 0.60", "O 143 (Zn4) 3.00 2.65 3.31 3.08 3.46 0.90", "O 139 (Ga2Zn) 3.01 6.15 5.76 5.41 5.94 0.56", "Ga 6 (4 O) 3.09 28.7 24.2 24.1 25.1 0.66", "Zn 63 (3 O, was 4 O) 3.24 42.3 58.8 59.6 59.6 0.28", "Zn 16 (4 O) 3.35 17.3 -21.7 -21.9 -23.0 0.47", "Ga 8 (5 O) 3.37 -14.9 -14.1 -14.2 -14.6 0.81", "Zn 60 (4 O) 3.59 23.4 24.9 25.5 25.7 0.87", "O 129 (GaZn2) 3.60 3.88 4.11 3.92 4.19 0.68", "O 75 (Zn4) 3.60 -2.48 -2.36 -2.27 -2.40 0.20", "Ga 10 (4 O) 3.85 -9.8 -12.8 -12.7 -13.4 0.49", "Zn 56 (4 O) 3.86 -26.0 -27.9 -28.1 -29.2 0.54", "O 77 (Ga2Zn) 4.00 5.48 5.43 5.09 5.60 0.81"]}, "run_times": ["r²SCAN ground state, with core levels and field gradients, in VASP, 2 runs (150 to 151 atoms): 463 to 501 s each on 16 vCPUs (Intel Xeon).", "LAK ground state, with core levels and field gradients, in VASP (151 atoms): 454 s on 16 vCPUs (AMD EPYC).", "HSE06 ground state, with core levels and field gradients, in VASP (151 atoms): 1,817 s on 16 vCPUs (Intel Xeon)."]}